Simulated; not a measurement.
{"formula": "CuAu6Ga", "space_group": "I4/mmm", "property": "relaxed structure and formation energy", "method": {"name": "r²SCAN", "program": "dft", "known_error": "On alloys and other crystals with few anions or none in our tests, it missed measured formation enthalpies by 0.05 eV per atom and volumes by 1.5% on average. Its competing phases and elements may have used any of our builds. Put on one zero, their energies agreed within 0.13 meV per atom in nine of ten, but about one magnetic run in fifty ended in another state."}, "notes": ["A learned potential took the relaxation's first steps, and DFT finished it. No distortion of lower symmetry was looked for, except any that an order of spins or orbitals brings, so the crystal may be unstable against one.", "The values with spin–orbit coupling rest on a further run, with no atom moved. All the others leave it out.", "The hull is built from a list of measured and predicted phases of these elements, in the same method. Most of those were relaxed by a learned potential and then loosely by DFT, which in a few left the potential's cell as it was.", "In our tests the cohesive energies of 22 transition metals missed by 0.4 eV per atom on average, and a compound carries its elements' errors in proportion.", "The states at the Fermi level are averaged over about 0.1 eV.", "A label such as Au1 counts that element's sites, in the structure's order.", "The formation energy is relative to fcc Cu, fcc Au and α-Ga.", "Our list of phases has no other structure of this formula, so none was compared."], "values": {"formation_energy_eV_per_atom": -0.057, "energy_above_hull_meV_per_atom": 19, "cohesive_energy_eV_per_atom": 3.47, "band_gap_eV": 0.0, "states_at_fermi_level_per_eV_per_atom": 0.25, "unenhanced_sommerfeld_coefficient_mJ_per_K2_per_mol_of_atoms": 0.59, "density_g_per_cm3": 16.56, "volume_Å3_per_atom": 16.48, "magnetic_order": "none", "formation_energy_with_spin_orbit_eV_per_atom": -0.06, "band_gap_with_spin_orbit_eV": 0.0, "states_at_fermi_level_with_spin_orbit_per_eV_per_atom": 0.26, "dimensions_of_bonding": 3, "is_polar": false, "nearest_neighbours_Å": {"Au–Ga": 2.71, "Cu–Au": 2.71, "Au–Au": 2.91}, "neighbours": {"Cu": "8 Au at 2.71 Å and 4 Ga at 2.91 Å [cuboctahedron]", "Au1": "12 Au (4 at 2.91, 4 at 2.94 and 4 at 2.98 Å) [cuboctahedron]", "Au2": "2 Cu at 2.71 Å, 2 Ga at 2.71 Å and 8 Au (4 at 2.91, 2 at 2.94 and 2 at 2.98 Å) [cuboctahedron]", "Ga": "8 Au at 2.71 Å and 4 Cu at 2.91 Å [cuboctahedron]"}, "lowest_mixture_of_other_formulas": [{"formula": "CuAu2", "space_group": "I4/mmm", "share_of_atoms": 0.375, "formation_energy_eV_per_atom": -0.046, "structure_is_from": "Alexandria"}, {"formula": "Au3Ga2", "space_group": "Pnma", "share_of_atoms": 0.312, "formation_energy_eV_per_atom": -0.187, "structure_is_from": "Alexandria"}, {"formula": "Au", "share_of_atoms": 0.312}], "energy_above_that_mixture_meV_per_atom": 19}, "structure": {"cell": {"a": 4.112, "c": 15.594}, "sites": [["Cu", "2a", 0, 0, 0], ["Au", "4e", 0, 0, 0.2482], ["Au", "8g", 0, 0.5, 0.1134], ["Ga", "2b", 0, 0, 0.5]], "relaxed_in": "r²SCAN", "before_relaxation": {"source": "a calculated one from the Alexandria database", "space_group": "I4/mmm", "cell": {"a": 4.136, "c": 16.014}, "sites": [["Cu", "2a", 0, 0, 0], ["Au", "4e", 0, 0, 0.2483], ["Au", "8g", 0, 0.5, 0.1142], ["Ga", "2b", 0, 0, 0.5]]}}, "notes_on_the_results": {"notes": ["The relaxed crystal is itself among the listed phases, one from Alexandria.", "No lower state came from starting with parallel spins."]}, "run_times": {"relaxation_and_ground_state": ["The learned potential PET-MAD, first guess at the structure, which DFT may not use (8 atoms): 13 s on 4 vCPUs (AMD EPYC).", "r²SCAN single point, 5 runs (8 atoms): from 8 s (243 k-points, light settings) to 19 s (800 k-points) on 4 vCPUs (AMD EPYC), summing to 60 s.", "r²SCAN relaxation (8 atoms, 400 k-points, 6 steps): 22 s on 4 vCPUs (AMD EPYC).", "r²SCAN relaxation (8 atoms, 800 k-points, 6 steps): 14 s on 16 vCPUs (AMD EPYC).", "r²SCAN single point with band energies (8 atoms, 400 k-points, bands at 172 k-points): 28 s on 4 vCPUs (AMD EPYC).", "r²SCAN single point with density of states (8 atoms, 147 k-points, 1,176-point k-mesh for the density of states): 17 s on 4 vCPUs (AMD EPYC).", "r²SCAN+SOC single point with density of states (8 atoms, 147 k-points, 1,176-point k-mesh for the density of states): 13 s on 16 vCPUs (AMD EPYC).", "Together these used 17 vCPU-minutes."]}}